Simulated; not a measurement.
{"formula": "CdSiN2", "space_group": "I-42d", "property": "quasiparticle band gap", "method": {"name": "G₀W₀ from r²SCAN, without phonons or spin–orbit coupling, but for the values that name the coupling", "program": "dft", "known_error": "In our tests on 44 semiconductors without heavy atoms, none an oxide, G₀W₀ from r²SCAN missed the measured band gap by 0.15 eV on average, and was more often too wide."}, "notes": ["For the gap with spin–orbit coupling, each band edge is moved as the coupling moves it in r²SCAN.", "Excitons absorb light below this gap: by some tens of meV in a covalent semiconductor, by up to several tenths of an eV in an oxide, and by 1 to 4 eV where molecular ions or separate groups, such as NO₂⁻ or VO₄³⁻, hold them.", "The DFT code gives the quasiparticle levels, and our own scripts extrapolate them in plane waves and k-points and interpolate them onto a denser mesh of k-points.", "Coordinates of k are in the reciprocal axes of the conventional cell."], "caution": "Some of these results are doubtful; see the notes after them.", "values": {"band_gap_eV": 3.27, "gap_type": "indirect", "valence_top_at": "near k = (0.32, 0, 1)", "conduction_bottom_at": "Γ", "least_direct_gap_eV": 3.84, "least_direct_gap_at": "Γ", "numerical_error_eV": 0.06, "quasiparticle_weight_at_valence_top": 0.78, "quasiparticle_weight_at_conduction_bottom": 0.82, "gap_between_the_same_states_in_r²SCAN_eV": 2.18, "gap_between_the_same_states_with_bare_exchange_eV": 9.7, "band_gap_with_spin_orbit_eV": 3.27, "least_direct_gap_with_spin_orbit_eV": 3.84}, "structure": {"cell": {"a": 4.801, "c": 8.165}, "sites": [["Cd", "4a", 0, 0, 0], ["Si", "4b", 0, 0, 0.5], ["N", "8d", 0.3429, 0.25, 0.125]], "relaxed_in": "r²SCAN", "starting_structure": "a calculated one from the Alexandria database"}, "ground_state": {"method": "r²SCAN", "program": "dft", "energy_above_hull_meV_per_atom": 23, "band_gap_eV": 2.18, "magnetic_order": "none"}, "notes_on_the_results": {"notes": ["Those differ slightly, which adds to the error of any difference between the runs, and can by itself fail a check.", "On 64 k-points, with the screening and the empty bands cut off at 100 eV, G₀W₀'s gap is an unconverged 3.05 eV. Extrapolating the mesh, from 27 and 64 points, changes that by +0.01 eV. Extrapolating the basis, by runs with harder PAW files and cutoffs of up to 400 eV on a coarser mesh, and by a remainder that is fitted to higher cutoffs in small cells, changes it by +0.21 eV. An edge lies between the mesh's points, where the correction is interpolated. The numerical error is about ±0.06 eV, mostly from the basis.", "Spin–orbit coupling changes r²SCAN's gap by under 0.02 eV.", "The remaining notes are on the crystal's structure and ground state.", "Another structure of this formula, one from the Materials Project in space group Pna2_1, lies 6 meV per atom below the crystal."]}, "run_times": {"this_property": ["G₀W₀@r²SCAN quasiparticle energies with their ground state, 3 runs (8 atoms, 248 bands, 100 eV screening cutoff): from 6 s (2×2×2 k-mesh) to 21 s (4×4×4 k-mesh) on 4 vCPUs (AMD EPYC), summing to 39 s.", "G₀W₀@r²SCAN quasiparticle energies with their ground state, 2 runs (8 atoms, 2×2×2 k-mesh): 39 s (487 bands, 165 eV screening cutoff) and 2.5 min (930 bands, 260 eV screening cutoff) on 4 vCPUs (AMD EPYC).", "G₀W₀@r²SCAN quasiparticle energies with their ground state (8 atoms, 2×2×2 k-mesh, 1,743 bands, 400 eV screening cutoff): 4.0 min on 16 vCPUs (AMD EPYC).", "r²SCAN single point with band energies, 2 runs (8 atoms, 5×5×5 k-mesh): 6 s (bands at 12 k-points) and 6 s (bands at 1 k-point) on 4 vCPUs (AMD EPYC).", "r²SCAN+SOC single point with band energies (8 atoms, 5×5×5 k-mesh, with a search for the band edges over many further k-points): 5 s on 16 vCPUs (AMD EPYC).", "Together these used 82 vCPU-minutes."]}}